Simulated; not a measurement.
{"property": "capture of carriers at a defect's level", "host": "Hf₀.₅Zr₀.₅O₂ in hafnia's polar orthorhombic form, with Hf and Zr in alternate (001) planes", "formula": "HfZrO4", "space_group": "Pc", "defect": "N on a site of O next to Sc on a site of Hf", "symbol": "N_O–Sc_Hf", "level": "(-1/-2)", "lies_on": "site 4 of O's 4 kinds (2 Hf and 2 Zr at a mean 2.19 Å in the crystal)", "method": "Every value is calculated by DFT, and not measured, in our plane-wave PAW DFT code. Each is under its method's name: the screened hybrid HSE06; DD-r²SCAN, which is r²SCAN with a share of 1/ε∞ = 0.205 of unscreened exact exchange; the middle-range hybrid HISS; or plain r²SCAN, whose gap is too narrow. The cell has 144 sites, on r²SCAN's lattice, with one mean-value k-point and smooth cutoffs centred on 510 eV (HSE06 and HISS) and 540 eV (DD-r²SCAN and r²SCAN). Each charge's start came from a search of many sites, shapes and spins in r²SCAN and HSE06, on an earlier build. HSE06 relaxed those starts. To find two states that a downhill path joins, one charge's structure is then given the other charge and relaxed. Each method relaxed both states at those spins, and followed each along the line through the minima, with closed shells kept unpolarised. Lower electronic states were searched for at both minima's structures, and not at the other points. The points take a looser SCF tolerance than the default, which moved a test's energy by under 0.2 meV. Where the carrier leaves its orbital on the defect, the difference of the two curves is extended as a straight line. Levels have Kumagai and Oba's correction (Phys. Rev. B 89, 195205), and count from that method's own band edges. The ions beyond the cell are added, as a second vibration that a point charge displaces, to the relaxation energies, Huang–Rhys factors, light, barriers and cross-sections. Cross-sections follow Alkauskas, Yan and Van de Walle (Phys. Rev. B 90, 075202), on each method's anharmonic curves. All take HSE06's electron–phonon coupling with the bands within 26 meV of the edge, uncorrected for the cell's charge, and a point charge's Sommerfeld factor at HSE06's harmonic mean mass. That analysis is by our own code. There is no spin–orbit coupling, dispersion term, vibrational entropy or narrowing of the gap by vibrations.", "lab_check": {"result": "This kind missed most of the marks that were set before it was compared with measurements. Only its levels passed. The figures are HSE06's, mostly for Si, Ge and GaN, and no gate oxide or silicon nitride was checked.", "levels": "Passed in HSE06 and DD-r²SCAN, and missed in the other two. 55 of 57 were found, and missed by 0.13 eV on average (10% of the gap), and by up to 0.67. DD-r²SCAN's missed by 0.13, HISS's by 0.18 and r²SCAN's by 0.28. Differences within a host missed by 0.14 eV, which is 90% of their mean size, though those over 0.2 eV had the right sign in 93% of pairs. The only three in oxides (Ga₂O₃ and ZnO) were all about 0.4 eV too shallow (34 to 71% of their depth). HSE06's gaps of GaN and AlN are 8% too narrow, and the other hybrids' 5 to 16% too wide. Oxides' gaps may be further off.", "relaxation_energies": "Missed. 20 were too large by 0.17 eV on average (53% of the measured mean), as an offset and not a factor, and the other hybrids' were larger still. In GaN about 0.07 eV of that comes from how the measured ones are defined. Changes within a host were good to 28%, and those over 0.1 eV had the right sign in 96% of pairs. Ten phonon energies were 37% too low, largely as they leave out the ions beyond the cell.", "light": "Missed. All 16 energies were too low, by 0.45 eV on average (17%; DD-r²SCAN's missed by 12% and HISS's by 11%) and by up to 1.3 in ZnO, though changes over 0.2 eV within a host all had the right sign. Ten widths in GaN were within 11% on average, but their order was unreliable.", "cross_sections": "Missed badly. 30 of 44 got a value. The 16 that release under three times their relaxation energy were off by a median factor of 10, and by up to 10⁵. The other 14 were off by a median factor of about 6,000, and by up to 10¹⁰ or more, nearly all too low, as were all 7 at attractive centres.", "barriers": "Missed. The cross-sections' own had a value for only 11, which missed by 0.02 eV on average, or as much as their size. Of the 16 classical barriers on the curves, 8 were under 0.1 eV, and the rest were 0.12 to 2.3 eV. So a high barrier or a small cross-section here doesn't show that the real capture is slow."}, "known_error": "A random sample, of 69 levels of 25 defects, was repeated in HSE06 in a cell about twice as large, at one k-point. In gaps over 2 eV the levels moved by 0.3% of the gap on average, the relaxation energies by 1.5% of their mean and the barriers by 5% of theirs. In narrower gaps those were 1.3%, 7% and 27%, the last mostly in a few cases. Cross-sections typically moved under twofold, but at worst by over 10⁵ (in Ge). By the later, fuller set of those repeats, about one in nine distances between the minima, and one in seven Huang–Rhys factors, moved by 10% or more. Searching 26 crossings in all coordinates changed their barriers by about 20% of their mean, and lowered 5 by over 0.1 eV. In a small cell, VASP's HSE06 repeated 172 sums of the two relaxation energies to 0.3% of their mean in the wider gaps, and to 0.5% in the narrower. In one more it ended in another electronic state, and was 55% higher. A barrier that rests on an extended curve is rough. Searching 61 defects again, with three times the random moves, found a lower state at 7 of their 183 stable charges (4%).", "definitions": "Q is the mass-weighted distance along the straight line from the higher charge's minimum (x = 0) to the lower's (x = 1). A charge's relaxation energy is its energy at the other's structure above its own minimum. Its phonon energy is from the cell's curvature along Q about that minimum, and its Huang–Rhys factor counts the phonons in its relaxation. A barrier on the curves is the least classical energy at which the two states meet, with the carrier at its band's edge. Tunnelling or a crossing off the line can make a real activation energy far lower, and a repulsive centre's field adds to it. Marcus's is (released − λ)²/4λ, for the mean relaxation energy λ, where the two are within twofold. A capture is inverted if it releases more than the final charge's relaxation energy. Light's energies are vertical ones, between the level and that band's edge. They're given where they lie in the gap and both charges keep the carrier on the defect, and don't show that it glows. A width is at half height, for a Gaussian. It takes one vibration along the line for all those in the cell, and so is narrower than they would give wherever soft and stiff ones both take part. A cross-section is for direct capture by many phonons alone, into one final structure, and is the coefficient over √(3kT/m), with the density-of-states mass. It leaves out capture through excited or hydrogen-like states, other vibrations, Auger capture and light, so a real one can be far larger. The carrier is taken to be in its band, though many oxides trap holes by themselves. A host's atom between the sites, with an empty site beside it, has sometimes just swung aside by about 1 Å, with its bonds whole. A small v is a vacancy.", "notes_with_values_in_HSE06_unless_they_name_another_method": ["In this host HSE06 traps a hole with no defect, about 0.35 eV from its band's edge. So a defect binds one only by as much as its level is deeper than that.", "Some of these results are doubtful; see the notes after them."], "band_gap_eV": {"HSE06": 5.62, "DD-r²SCAN": 6.33, "HISS": 6.49, "r²SCAN": 4.47}, "level_above_valence_band_eV": {"HSE06": 1.93, "DD-r²SCAN": 2.39, "HISS": 2.61, "r²SCAN": 1.25}, "distance_between_the_minima_u½Å": {"HSE06": 2.6, "DD-r²SCAN": 2.62, "HISS": 2.67, "r²SCAN": 2.47}, "longest_move_of_an_atom_Å": {"HSE06": 0.14, "DD-r²SCAN": 0.14, "HISS": 0.14, "r²SCAN": 0.13}, "part_of_each_relaxation_energy_from_ions_beyond_the_cell_eV": 0.29, "states": [{"charge": -1, "net_spin_μB": 1, "structure_in_HSE06": "One Sc lies on a 7-fold site of Hf, with 6 O at 2.01 to 2.33 Å and 1 N at 2.44 Å. One N lies on a 4-fold site of O, with 1 Hf at 2.12 Å, 2 Zr at 2.19 to 2.20 Å, 1 Sc at 2.44 Å and 6 O at 2.51 to 2.72 Å. Those two atoms are 2.44 Å apart.", "relaxation_energy_eV": {"HSE06": 1.16, "DD-r²SCAN": 1.21, "HISS": 1.3, "r²SCAN": 1.0}, "phonon_energy_meV": {"HSE06": 33, "DD-r²SCAN": 33, "HISS": 34, "r²SCAN": 32}, "Huang_Rhys_factor": {"HSE06": 30.0, "DD-r²SCAN": 31.0, "HISS": 33.0, "r²SCAN": 26.0}}, {"charge": -2, "net_spin_μB": 0, "structure_in_HSE06": "One Sc lies on a 7-fold site of Hf, with 6 O at 2.13 to 2.39 Å and 1 N at 2.18 Å. One N lies on a 4-fold site of O, with 1 Hf at 2.07 Å, 2 Zr at 2.07 to 2.14 Å, 1 Sc at 2.18 Å and 3 O at 2.59 to 2.62 Å. Those two atoms are 2.18 Å apart.", "relaxation_energy_eV": {"HSE06": 1.24, "DD-r²SCAN": 1.28, "HISS": 1.35, "r²SCAN": 1.13}, "phonon_energy_meV": {"HSE06": 36, "DD-r²SCAN": 37, "HISS": 37, "r²SCAN": 36}, "Huang_Rhys_factor": {"HSE06": 30.0, "DD-r²SCAN": 31.0, "HISS": 32.0, "r²SCAN": 27.0}}], "electron_capture": {"reaction": "N_O–Sc_Hf(-1) + e⁻ → N_O–Sc_Hf(-2)", "centre": "repulsive", "energy_released_eV": {"HSE06": 3.69, "DD-r²SCAN": 3.94, "HISS": 3.88, "r²SCAN": 3.22}, "Marcus's_barrier_eV": {"HSE06": 1.28, "DD-r²SCAN": 1.46, "HISS": 1.23, "r²SCAN": 1.09}, "emitted_light_eV": {"HSE06": 2.44, "DD-r²SCAN": 2.66, "HISS": 2.53, "r²SCAN": 2.09}, "its_width_at_0_K_eV": {"HSE06": 0.55, "DD-r²SCAN": 0.56, "HISS": 0.58, "r²SCAN": 0.54}, "absorbed_light_that_frees_the_carrier_eV": {"HSE06": 4.85, "DD-r²SCAN": 5.15, "HISS": 5.18, "r²SCAN": 4.21}, "direct_multiphonon_cross_section_at_300_K_cm²": {"HSE06": "under 1e-24", "DD-r²SCAN": "under 1e-24", "HISS": "under 1e-24", "r²SCAN": "under 1e-24"}, "in_HSE06": {"coupling_eV_per_u½Å": 0.0043, "coupling_taken_at": "N_O–Sc_Hf(-2)", "Sommerfeld_factor_at_300_K": 0.015}}, "hole_capture": {"reaction": "N_O–Sc_Hf(-2) + h⁺ → N_O–Sc_Hf(-1)", "centre": "attractive", "energy_released_eV": {"HSE06": 1.93, "DD-r²SCAN": 2.39, "HISS": 2.61, "r²SCAN": 1.25}, "barrier_rests_on_an_extended_curve_in": "DD-r²SCAN and r²SCAN", "barrier_on_the_curves_eV": {"r²SCAN": 0.02}, "Marcus's_barrier_eV": {"HSE06": 0.11, "DD-r²SCAN": 0.26, "HISS": 0.31, "r²SCAN": 0.01}, "emitted_light_eV": {"HSE06": 0.77, "DD-r²SCAN": 1.18, "HISS": 1.31, "r²SCAN": 0.25}, "its_width_at_0_K_eV": {"HSE06": 0.52, "DD-r²SCAN": 0.54, "HISS": 0.56}, "absorbed_light_that_frees_the_carrier_eV": {"HSE06": 3.18, "DD-r²SCAN": 3.67, "HISS": 3.97, "r²SCAN": 2.38}, "doubts_on_the_cross_section": "The coupling along the line is very weak, as it is where symmetry forbids it, so other vibrations, or a band just past the edge, may carry the capture. With the coupling at N_O–Sc_Hf(-2) instead, HSE06 gives 1.2e-18 cm². An attractive centre often captures much faster through its hydrogen-like states.", "direct_multiphonon_cross_section_at_300_K_cm²": {"HSE06": 3.5e-17, "DD-r²SCAN": 5.3e-19, "HISS": 2.1e-19, "r²SCAN": 8.9e-16}, "its_range_among_the_hybrids_in_decades": 2.2, "in_HSE06": {"coupling_eV_per_u½Å": 0.0019, "coupling_taken_at": "N_O–Sc_Hf(-1)", "Sommerfeld_factor_at_300_K": 18.0, "coefficient_at_300_K_cm³_per_s": 2.6e-10, "cross_section_cm²": {"150 K": 3.3e-17, "450 K": 4.6e-17}, "its_activation_energy_near_300_K_eV": 0.01}}, "agreement_between_methods": {"the_level_lies": {"in the gap's lower half": "HSE06, DD-r²SCAN, HISS and r²SCAN"}, "the_lower_barrier_on_the_curves_is": {"the hole's": "HSE06, DD-r²SCAN, HISS and r²SCAN"}, "the_electron's_capture_is": {"inverted": "HSE06, DD-r²SCAN, HISS and r²SCAN"}, "the_hole's_capture_is": {"inverted": "HSE06, DD-r²SCAN, HISS and r²SCAN"}, "range_of_λ_among_the_hybrids_as_percent_of_its_mean": 10}, "atoms_in_HSE06": {"orbital_that_takes_the_carrier": "By Löwdin's projections at x = 0.5 and one k-point, which can make like atoms differ, it has 60% on N1 (mostly p) and 6% on Sc1 (mostly d), and 1% on the half of the atoms that is furthest from the defect.", "bonds_and_near_distances_that_change_most_Å_from_-1_to_-2": ["Sc1–N1 2.439 → 2.177", "O1–Sc1 2.006 → 2.130", "Zr1–N1 2.187 → 2.074", "O11–Hf1 2.158 → 2.239", "Zr2–O10 2.185 → 2.257", "Zr2–N1 2.204 → 2.144"], "columns": "atom | place at x = 0, in Å from the defect's middle | move to x = 1, in Å | moments at x = 0 and 1, in μB | Bader charges likewise", "nearest_atoms": ["Sc1 | -0.66 -0.78 -0.67 | 0.08 0.10 0.05 | 0.05 0.00 | 2.17 2.16", "O1 | -1.54 -2.41 -1.43 | 0.00 0.01 0.01 | 0.01 0.00 | -1.37 -1.38", "Hf1 | 2.02 1.64 -0.71 | -0.06 -0.05 0.06 | 0.01 0.00 | 2.73 2.72", "O2 | -0.07 -1.72 1.16 | 0.00 -0.06 0.02 | 0.02 0.00 | -1.36 -1.36", "O3 | -2.02 0.29 0.59 | -0.05 -0.03 0.00 | 0.02 0.00 | -1.38 -1.38", "O4 | 1.11 -1.76 -1.44 | 0.00 -0.01 -0.04 | 0.00 0.00 | -1.37 -1.38", "Zr1 | 1.68 -0.73 1.87 | -0.04 0.06 -0.03 | 0.03 0.00 | 2.69 2.65", "O5 | 0.45 0.66 -1.90 | 0.01 0.01 -0.10 | 0.05 0.00 | -1.38 -1.39", "Zr2 | -0.98 1.65 1.86 | 0.07 -0.06 -0.05 | 0.02 0.00 | 2.70 2.68", "O6 | -2.24 0.33 -1.97 | 0.00 0.02 -0.01 | 0.00 0.00 | -1.38 -1.38", "O7 | 0.43 0.67 3.17 | -0.01 -0.01 0.03 | 0.03 0.00 | -1.38 -1.38", "O8 | 2.52 2.64 1.13 | 0.04 0.04 0.00 | 0.04 0.00 | -1.35 -1.37", "O9 | 3.30 0.29 0.58 | 0.01 0.02 0.00 | 0.01 0.00 | -1.38 -1.38", "O10 | -1.53 2.67 3.71 | 0.02 -0.01 -0.01 | 0.00 0.00 | -1.38 -1.39", "O11 | 3.77 2.68 -1.42 | -0.01 -0.01 0.00 | 0.00 0.00 | -1.38 -1.38"]}, "curves_in_HSE06": {"columns": "x | Q in u½Å | the cell's energy in eV above its own minimum, of N_O–Sc_Hf(-1) | of N_O–Sc_Hf(-2). Brackets mark a point that the curve leaves out, as one charge's electrons are changing their state there or before it, and a dash one that wasn't obtained.", "points": ["-1.73 | -4.51 | 2.604 | 6.381", "-0.83 | -2.17 | 0.599 | 3.025", "-0.40 | -1.04 | 0.139 | 1.820", "0.00 | 0.00 | 0.000 | 0.958", "0.25 | 0.65 | 0.054 | 0.551", "0.50 | 1.30 | 0.218 | 0.251", "0.75 | 1.95 | 0.492 | 0.064", "1.00 | 2.60 | 0.875 | 0.000", "1.37 | 3.57 | 1.628 | 0.152", "1.73 | 4.50 | (2.330) | 0.619", "2.08 | 5.41 | – | 1.423", "2.43 | 6.31 | – | 2.629"]}, "host_crystal": {"primitive_cell_Å": ["0.0000 5.0511 0.0000", "-0.0077 0.0000 5.0781", "5.2654 0.0000 -0.0080"], "supercell_matrix": [[-2, 1, -1], [1, -2, -1], [-1, -2, 1]], "nearest_image_Å": 12.5, "means_over_directions_in_r²SCAN": {"optical_permittivity": 4.88, "static_permittivity": 23.6, "mean_longitudinal_optical_phonon_meV": 83}, "masses_of_one_band_and_valley_in_HSE06": {"electron": {"density_of_states": 1.8, "harmonic_mean": 1.8}, "hole": {"density_of_states": 2.5, "harmonic_mean": 1.7}}}, "notes_on_the_results": {"notes_with_values_in_HSE06_unless_they_name_another_method": ["This N_O–Sc_Hf(-1) lies 0.18 eV above the lowest that was found at that charge, which lies on site 2 of O's 4 kinds (2 Hf and 1 Zr at a mean 2.11 Å in the crystal). The level between the two charges' lowest states, which needs a change of site, is at 2.11 eV from the valence band's edge.", "N_O–Sc_Hf(-1) is never the lowest charge (a negative U), by at least 0.13 eV: 0 and -2 are equal at 2.24 eV from the valence band's edge, though their lowest states and its own aren't all on one kind of site.", "In the search for starts this pair at -1 and -2 lay above its separated parts at every Fermi level, so there it isn't bound, and would last only while they can't move."]}, "run_times": ["HSE06 relaxation and search for lower electronic states in our DFT code, 4 runs (144 atoms): 29 to 36 s each on one H100.", "HSE06 in our DFT code: both charges' relaxations, the points of both curves, and the searches for lower electronic states (144 atoms): 225 s on one H100.", "HSE06 relaxation of the perfect supercell, and band edges in the primitive cell, in our DFT code (144 atoms): 24 s on one H200.", "HSE06 electron–phonon couplings with the band edges in our DFT code (144 atoms): 152 s on one H100.", "DD-r²SCAN in our DFT code: both charges' relaxations, the points of both curves, and the searches for lower electronic states (144 atoms): 266 s on one H100.", "DD-r²SCAN relaxation of the perfect supercell, and band edges in the primitive cell, in our DFT code (144 atoms): 24 s on one H200.", "HISS in our DFT code: both charges' relaxations, the points of both curves, and the searches for lower electronic states (144 atoms): 418 s on one H100.", "HISS relaxation of the perfect supercell, and band edges in the primitive cell, in our DFT code (144 atoms): 34 s on one H200.", "r²SCAN in our DFT code: both charges' relaxations, the points of both curves, and the searches for lower electronic states (144 atoms): 746 s on 32 vCPUs (Intel Xeon 6975P-C).", "r²SCAN relaxation of the perfect supercell, and band edges in the primitive cell, in our DFT code (144 atoms): 17 s on 32 vCPUs (AMD EPYC)."]}